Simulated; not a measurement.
{"formula": "Rb2Mn3S4", "space_group": "Ibam", "property": "lattice thermal conductivity", "of": {"temperature_K": 600}, "method": {"name": "the phonons' Boltzmann equation with three-phonon, four-phonon and isotope scattering but none by spins, and wave-like tunnelling between branches, on forces from r²SCAN+rVV10", "program": "The DFT code, phono3py 4.13 and FourPhonon 1.3, with our own scripts for the force constants", "known_error": "In our tests near 300 K, some in PBEsol, crystals that were too anharmonic for this method or had imaginary modes came out at 0.3 to 4 times the measured value."}, "notes": ["The crystal is taken as perfectly ordered, and any mixing of its elements on one kind of site, as in a solid solution, would usually lower the conductivity, and greatly if their masses differ widely.", "The forces are those of the antiferromagnetic state that was calculated, at 0 K. Heat that the spins carry is left out, and so is their scattering of phonons. That scattering would lower the lattice's part, above all where the spins are disordered. In our test at 300 K, MnF₂, MnO and MnTe, and NiO and Fe₂O₃ with a U, came out at 0.7 to 1.4 times their measured conductivities, but Cr₂O₃ at 3.4 times.", "An element's sites are numbered in the order in which the structure lists them.", "Wavevectors q are in the reciprocal axes of the conventional cell.", "The remaining notes are on the crystal's structure and ground state.", "Without a U, the gap in r²SCAN+rVV10 of a compound with moments on an open d shell can be several times too narrow.", "r²SCAN+rVV10 can choose the wrong magnetic order, or give one to a crystal that really has none."], "caution": "Some of these results are doubtful; see the notes after them.", "structure": {"cell": {"a": 5.724, "b": 11.17, "c": 13.526}, "sites": [["Rb", "8j", 0.2331, 0.3797, 0], ["Mn", "4a", 0, 0, 0.25], ["Mn", "8g", 0, 0.2626, 0.25], ["S", "16k", 0.2268, 0.1325, 0.1485]], "relaxed_in": "r²SCAN+rVV10", "starting_structure": "a calculated one from the Materials Project"}, "values": {"conductivity_W_per_m_K": null}, "ground_state": {"method": "r²SCAN+rVV10", "program": "dft", "energy_above_hull_meV_per_atom": 0, "magnetic_order": "antiferromagnetic"}, "notes_on_the_results": {"notes": ["The conductivity isn't settled, since in displacements as large as thermal motion's at 600 K the cubic forces are 31.5% of the harmonic ones, and we trust force constants of the lattice at rest only up to 30%. Its phonons' widths are on average 4.0% of their frequencies. The fitted force constants give no imaginary phonon.", "The solution itself came to 0.93 W/(m K), as a mean over directions. That and the figures below may be far off, and count as no values. In our tests, crystals that were too anharmonic mostly came out at 0.4 to 0.9 times their measured conductivities, but CuI at 4 times. The force constants were fitted to the forces in 78 randomly displaced supercells, with Born charges found by perturbation theory with PBEsol+U, on the crystal as relaxed in that, with a U of 3.9 eV on Mn.", "By direction, the solution came to 1.09 W/(m K) along a, 0.98 along b and 0.72 along c.", "The heat capacity is 1.69 MJ/(m³ K). In displacements as large as classical thermal motion's, the cubic forces are 31% of the harmonic ones. The strongest bonds set that figure, which says little of a loosely held atom. Over all the modes, most of which carry little heat, the phonons' widths are on average 4.0% of their frequencies. Four-phonon collisions make 23% of the scattering of those that carry the heat.", "Half of the heat is carried by phonons below 44 cm⁻¹, and nine tenths below 132, in a spectrum that reaches 346 and whose widest gap runs from 244 to 280. Half is carried by free paths of over 7.5 nm, in modes that hold 1.3% of the heat capacity. Half is carried by phonons that are faster than 2.1 km/s, and half by those that live longer than 3.6 ps. These medians follow whichever modes still carry the heat, so more scattering can raise them.", "By frequency, in steps of 20 cm⁻¹ from zero, the shares of the heat are 16, 28, 24, 9, 5, 6, 4, 3 and 2%, with 3% above 180. By branch, counted from the lowest at each wavevector, the first 6 carry 17, 23, 23, 4, 4 and 2%, and the other 48 together 28%.", "These are the 8 modes with the largest shares of the heat on this mesh of 450 wavevectors, each with its number of equivalent wavevectors, its frequency, speed and lifetime, and their joint share: branch 3 at q = (0, 0, 1/5), ×2, 19 cm⁻¹, 3.8 km/s, 30 ps, 3.6%; branch 3 at q = (0, 1/5, 0), ×2, 24 cm⁻¹, 4.0 km/s, 15 ps, 2.6%; branch 1 at q = (0, 1/5, 1/5), ×4, 17 cm⁻¹, 2.1 km/s, 30 ps, 2.4%; branch 3 at q = (1/9, 1/5, 0), ×4, 36 cm⁻¹, 3.9 km/s, 8.0 ps, 2.3%; branch 2 at q = (0, 1/5, 0), ×2, 15 cm⁻¹, 2.4 km/s, 33 ps, 2.2%; branch 3 at q = (1/9, 1/5, 1/5), ×8, 40 cm⁻¹, 3.8 km/s, 4.5 ps, 2.1%; branch 2 at q = (1/9, 0, 0), ×2, 16 cm⁻¹, 2.5 km/s, 27 ps, 2.0%; branch 3 at q = (1/9, 0, 0), ×2, 26 cm⁻¹, 3.9 km/s, 9.7 ps, 1.8%. The modes nearest Γ also stand for the longer waves that the mesh misses, so their shares, and those of the lowest frequencies, depend on the mesh. The four-phonon rates are sampled at random, so the lifetime and share of a mode that is scattered mostly that way can be far off.", "It would be 31% higher without four-phonon scattering, the same with one isotope of each element, and 1% lower by relaxation times, which treat every collision as resisting the flow. Tunnelling between modes gives 20% of it, or 0.19 W/(m K), which is left out of the shares of the heat above. Our own correction for the longest sound waves, which phono3py's mesh samples poorly, gives 9% of the conductivity. In grains of 100 nm, whose walls scatter every phonon, it is 0.83 W/(m K), or 89% as much. That includes 0.19 W/(m K) of tunnelling, which was calculated again with the walls' scattering added to the modes' widths. Of the heat in those grains, tunnelling aside, half is carried below 49 cm⁻¹ and nine tenths below 138, and the lowest three branches carry 57%. With tunnelling, the conductivity within such a grain is 0.99 W/(m K) along a, 0.87 along b and 0.62 along c. Tunnelling isn't calculated again for the mean values without four-phonon scattering and with one isotope of each element, but is held at 0.19 W/(m K).", "By the fitted force constants, the lowest optical mode at Γ is 62 cm⁻¹, with 63% of its kinetic energy on Rb, 24% on Mn (18% on Mn2) and 13% on S; and the lowest mode of the waves that double the cell, at q = (0, 1/2, 1/2), is 39 cm⁻¹, with 46% of its kinetic energy on Rb, 28% on Mn (20% on Mn2) and 26% on S. Under 40 cm⁻¹ the fit can be off by tens of cm⁻¹, and can hide a weak instability. A mode can be low because its atoms are heavy, so these shares needn't show which atom is held most loosely.", "A separate calculation of its harmonic spectrum, by frozen waves, found no imaginary mode at its own wavevectors.", "The remaining notes are on the crystal's structure and ground state.", "Only estimates put some other structures of this formula higher, so one may still be lower. They rest partly on a stored DFT result in the DFT code's r²SCAN, shifted by a fit to the scale of the DFT code's r²SCAN+rVV10, and partly on a structure that a learned potential relaxed, and DFT didn't."]}, "run_times": {"this_property": ["Drawing of randomly displaced supercells: 2 s on 4 vCPUs (AMD EPYC).", "r²SCAN+rVV10 single point, 82 runs (spin-polarised): from 14 s (54 atoms, 4 k-points) to 79 s (90 atoms, 9 k-points) on 16 vCPUs, summing to 45 min.", "PBEsol+U single point (18 atoms, 24 k-points, spin-polarised): 20 s on 4 vCPUs (AMD EPYC).", "PBEsol+U single point (18 atoms, 135 k-points, spin-polarised): 20 s on 16 vCPUs (AMD EPYC).", "PBEsol+U relaxation (18 atoms, 24 k-points, spin-polarised, 5 steps): 14 s on 16 vCPUs (AMD EPYC).", "PBEsol+U single point with band energies, 2 runs (18 atoms, 135 k-points, spin-polarised): 31 s (bands at 19 k-points) and 48 s (bands at 59 k-points) on 16 vCPUs (AMD EPYC).", "PBEsol+U DFPT permittivity and Born charges with their ground state (18 atoms, 45 k-points, further k-points of its own for the field's response, spin-polarised): 63 s on 16 vCPUs (AMD EPYC).", "phono3py and FourPhonon, phonon Boltzmann transport with three-phonon scattering and randomly sampled four-phonon processes, after a fit of force constants to given forces (18 atoms, 450 three-phonon q-points): 3.8 min on 16 vCPUs (AMD EPYC).", "Together these used 14 vCPU-hours."]}}